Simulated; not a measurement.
{"formula": "Ti6Sn2O", "space_group": "P-3m1", "property": "surface energy and work function", "of": {"face": "(0 0 0 1)", "termination": "half a plane of O, with Sn at 1.17 Å beneath it as cut"}, "method": {"name": "r²SCAN on a slab", "program": "dft", "known_error": "In our r²SCAN tests on four faces of Fe and Ni, work functions were 0.25 to 1.0 eV too low, and Fe's mean surface energy matched measurement; other magnets' are untested."}, "notes": ["The slab was started in the crystal's magnetic order, and no other was tried at the face.", "The surface stress is rough: in our test on one face of a metal, it went from 0.8 to 1.9 N/m with the mesh and the thickness.", "The cut leaves half of one plane on each side, and a face that ends in a whole plane can have very different values.", "The cut breaks 19.8 Ti–Sn (2.97 Å), 19.8 Ti–Ti (3.01 Å) and 9.9 Ti–O (2.10 Å) bonds per nm², for the two new faces together.", "The slab is bare and stoichiometric. A learned potential (PET-OMat) chose its cut and starting positions, from which r²SCAN relaxed it. A reconstruction may have been missed, and no other thickness was tried.", "The values leave out spin–orbit coupling."], "caution": "The crystal's structure or ground state is in some doubt; see the notes after the results.", "structure": {"cell": {"a": 5.91, "c": 4.783}, "sites": [["Ti", "6i", 0.1644, 0.8356, 0.2615], ["Sn", "2d", "1/3", "2/3", 0.7562], ["O", "1a", 0, 0, 0]], "relaxed_in": "r²SCAN", "starting_structure": "a guess, made by putting other elements into another crystal's structure, and relaxing or resizing it with learned potentials", "slab": {"atoms": 72, "thickness_A": 19.1, "surface_cell": {"a": 5.91, "b": 10.24, "gamma": 90.0}}}, "values": {"surface_energy_J_per_m2": 1.47, "work_function_eV": 4.25, "tensile_surface_stress_averaged_over_directions_N_per_m": 0.6, "outer_atoms_move_out_from_slab_middle_A": {"O": -0.33}}, "ground_state": {"method": "r²SCAN", "program": "dft", "energy_above_hull_meV_per_atom": 0, "magnetic_order": "antiferromagnetic", "kind_of_order_is_decided_in_this_method": false}, "notes_on_the_results": {"notes": ["Another cut of this face gives 1.45 J/m², as the mean of its two sides.", "The remaining notes are on the crystal's structure and ground state.", "The magnetic order is undecided, since the lowest states are too close to rank with confidence. Only some starts reach its moments, and DFT often gives such a metal moments that the real one lacks, so this one's may not be real."]}, "run_times": {"this_property": ["The learned potential PET-OMat, first guess at the structure, which DFT may not use (18 atoms): 12 s on 4 vCPUs (AMD EPYC).", "The learned potential PET-OMat, screening and relaxations of candidate slabs, 4 runs: from 36 s (at most 96 atoms, 1 face) to 1.9 min (at most 118 atoms, 2 faces) on 16 vCPUs, summing to 5.2 min.", "r²SCAN relaxation in a fixed cell, 4 runs (spin-polarised, cell with vacuum): from 2.0 min (36 atoms, 49 k-points, 5 steps) to 8.9 min (72 atoms, 28 k-points, 8 steps) on 16 vCPUs (AMD EPYC), summing to 21 min.", "r²SCAN single point, 8 runs (spin-polarised): from 29 s (18 atoms, 700 k-points) to 8.2 min (54 atoms, 40 k-points, cell with vacuum) on 16 vCPUs (AMD EPYC), summing to 30 min.", "Together these used 15 vCPU-hours.", "These runs were for 4 cuts of its faces together."]}}